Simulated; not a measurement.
{"formula": "NH4MnAs3S6", "space_group": "R3", "property": "lattice thermal conductivity", "of": {"temperature_K": 600}, "method": {"name": "the phonons' Boltzmann equation with three-phonon, four-phonon and isotope scattering but none by spins, and wave-like tunnelling between branches, on forces from r²SCAN", "program": "The DFT code, phono3py 4.13 and FourPhonon 1.3, with our own scripts for the force constants", "known_error": "In our tests near 300 K, some in PBEsol, crystals that were too anharmonic for this method or had imaginary modes came out at 0.3 to 4 times the measured value."}, "notes": ["An element's sites are numbered in the order in which the structure lists them.", "Wavevectors q are in the reciprocal axes of the conventional cell.", "The remaining notes are on the crystal's structure and ground state.", "r²SCAN can choose the wrong magnetic order, or give one to a crystal that really has none."], "caution": "Some of these results are doubtful; see the notes after them.", "values": {"conductivity_W_per_m_K": null}, "structure": {"cell": {"a": 9.262, "c": 11.117}, "sites": [["N", "3a", 0, 0, 0], ["H", "3a", 0, 0, 0.0922], ["H", "9b", 0.0488, 0.1214, 0.9707], ["Mn", "3a", 0, 0, 0.3807], ["As", "9b", 0.15, 0.4415, 0.3285], ["S", "9b", 0.0454, 0.8108, 0.5488], ["S", "9b", 0.1305, 0.4156, 0.9282]], "relaxed_in": "r²SCAN", "starting_structure": "a measured one from the Crystallography Open Database"}, "ground_state": {"method": "r²SCAN", "program": "dft", "energy_above_hull_meV_per_atom": 0, "magnetic_order": "antiferromagnetic"}, "notes_on_the_results": {"notes": ["The conductivity isn't settled, since at 600 K the calculated widths of its phonons are on average 87.4% of their frequencies, counting none as over 100%, and we trust this perturbation theory only up to 8%. Without four-phonon scattering, whose calculated rates are unsure once they are so high, the mean width would be 13.4%. The fitted force constants give no imaginary phonon.", "The solution itself came to 0.95 W/(m K), as a mean over directions. That and the figures below may be far off, and count as no values. In our tests, crystals that were too anharmonic mostly came out at 0.4 to 0.9 times their measured conductivities, but CuI at 4 times. The force constants were fitted to the forces in 48 randomly displaced supercells, with Born charges found by perturbation theory with PBEsol+U, on the crystal as relaxed in that, with a U of 3.9 eV on Mn.", "By direction, the solution came to 0.99 W/(m K) in the plane of a and b, and 0.88 along c.", "The forces are those of the antiferromagnetic state that was calculated, at 0 K. Its spins then have less symmetry than the crystal, so the fit averages the force constants over their domains, and misses the harmonic forces by 0.4%. Heat that the spins carry is left out, and so is their scattering of phonons. That scattering would lower the lattice's part, above all where the spins are disordered. In our test at 300 K, MnF₂, MnO and MnTe, and NiO and Fe₂O₃ with a U, came out at 0.7 to 1.4 times their measured conductivities, but Cr₂O₃ at 3.4 times.", "The heat capacity is 1.86 MJ/(m³ K). In displacements as large as classical thermal motion's, the cubic forces are 25% of the harmonic ones. The strongest bonds set that figure, which says little of a loosely held atom. Over all the modes, most of which carry little heat, the phonons' widths are on average 87.4% of their frequencies, and would be 13.4% without four-phonon scattering. Four-phonon collisions make 92% of the scattering of those that carry the heat.", "Half of the heat is carried by phonons below 35 cm⁻¹, and nine tenths below 139, in a spectrum that reaches 3396 and whose widest gap runs from 1690 to 3197. Half is carried by free paths of over 0.34 nm, in modes that hold 0.39% of the heat capacity. Half is carried by phonons that are faster than 2.0 km/s, and half by those that live longer than 0.16 ps. These medians follow whichever modes still carry the heat, so more scattering can raise them.", "By frequency, in steps of 50 cm⁻¹ from zero, the shares of the heat are 77, 10, 5, 1, 0, 1 and 3%, with 3% above 350. By branch, counted from the lowest at each wavevector, the first 6 carry 15, 40, 28, 3, 0 and 0%, and the other 39 together 14%.", "These are the 8 modes with the largest shares of the heat on this mesh of 375 wavevectors, each with its number of equivalent wavevectors, its frequency, speed and lifetime, and their joint share: branch 3 at q = (1/5, 0, 0), ×6, 35 cm⁻¹, 3.7 km/s, 0.29 ps, 17.0%; branch 2 at q = (1/5, 0, 0), ×6, 21 cm⁻¹, 2.5 km/s, 0.31 ps, 8.4%; branch 2 at q = (1/5, 0, 1/5), ×6, 22 cm⁻¹, 2.2 km/s, 0.35 ps, 5.9%; branch 2 at q = (0, 1/5, 1/5), ×6, 23 cm⁻¹, 2.3 km/s, 0.20 ps, 3.7%; branch 1 at q = (0, 0, 1/5), ×2, 7 cm⁻¹, 1.8 km/s, 0.85 ps, 2.9%; branch 2 at q = (0, 0, 1/5), ×2, 11 cm⁻¹, 1.3 km/s, 1.5 ps, 2.6%; branch 2 at q = (0, 1/5, 2/5), ×6, 31 cm⁻¹, 1.9 km/s, 0.24 ps, 2.4%; branch 2 at q = (1/5, 1/5, 0), ×6, 35 cm⁻¹, 2.2 km/s, 0.16 ps, 2.3%. The modes nearest Γ also stand for the longer waves that the mesh misses, so their shares, and those of the lowest frequencies, depend on the mesh. The four-phonon rates are sampled at random, so the lifetime and share of a mode that is scattered mostly that way can be far off.", "It would be 27% higher without four-phonon scattering, the same with one isotope of each element, and the same by relaxation times. Tunnelling between modes gives 99% of it, or 0.94 W/(m K), which is left out of the shares of the heat above. In grains of 100 nm, whose walls scatter every phonon, it is 0.95 W/(m K), or 100% as much. That includes 0.94 W/(m K) of tunnelling, which was calculated again with the walls' scattering added to the modes' widths. Of the heat in those grains, tunnelling aside, half is carried below 35 cm⁻¹ and nine tenths below 139, and the lowest three branches carry 83%. With tunnelling, the conductivity within such a grain is 0.99 W/(m K) along a, 0.99 along b and 0.88 along c. Tunnelling isn't calculated again for the mean values without four-phonon scattering and with one isotope of each element, but is held at 0.94 W/(m K).", "By the fitted force constants, the lowest optical mode at Γ is 79 cm⁻¹, with 45% of its kinetic energy on S (31% on S2 and 14% on S1) and 38% on As; and the lowest mode of the waves that double the cell, at q = (1/2, 0, 1/2), is 35 cm⁻¹, moving the atoms mostly along c, with 49% of its kinetic energy on As, 38% on S (22% on S1 and 17% on S2) and 11% on Mn. Under 40 cm⁻¹ the fit can be off by tens of cm⁻¹, and can hide a weak instability. A mode can be low because its atoms are heavy, so these shares needn't show which atom is held most loosely.", "At 600 K its phonons are strongly damped. Heat then also shifts their frequencies, which is left out, and can change the value by a third or more. The widths and the four-phonon share may be too high, and the conductivity too low, since the crystal has stiff bonds, with phonons up to 3396 cm⁻¹, and where such bonds swing, as in a molecular ion, this method can overstate four-phonon scattering. Hydrogen's zero-point motion is large, and its effect on the force constants is left out. In our test, r²SCAN gave LiH 1.5 times its measured conductivity, and NaH 3 times a pressed pellet's.", "A separate calculation of its harmonic spectrum, by frozen waves, found no imaginary mode at its own wavevectors.", "The remaining notes are on the crystal's structure and ground state.", "Without a U, the gap in r²SCAN of a compound with moments on an open d shell can be several times too narrow."]}, "run_times": {"this_property": ["Drawing of randomly displaced supercells: 3 s on 4 vCPUs (AMD EPYC).", "r²SCAN single point, 52 runs (spin-polarised): from 13 s (90 atoms, 2 k-points) to 68 s (150 atoms, 4 k-points) on 16 vCPUs (AMD EPYC), summing to 30 min.", "PBEsol+U single point (30 atoms, 16 k-points, spin-polarised): 13 s on 16 vCPUs (AMD EPYC).", "PBEsol+U relaxation, 2 runs (30 atoms, spin-polarised): 30 s (16 k-points, 9 steps) and 38 s (72 k-points, 2 steps) on 16 vCPUs (AMD EPYC).", "PBEsol+U single point with band energies, 4 runs (30 atoms, 72 k-points, spin-polarised): from 37 s (bands at 15 k-points) to 96 s (bands at 85 k-points) on 16 vCPUs (AMD EPYC), summing to 4.2 min.", "PBEsol+U DFPT permittivity and Born charges with their ground state (30 atoms, 36 k-points, further k-points of its own for the field's response, spin-polarised): 1.9 min on 16 vCPUs (AMD EPYC).", "phono3py and FourPhonon, phonon Boltzmann transport with three-phonon scattering and randomly sampled four-phonon processes, after a fit of force constants to given forces (15 atoms, 375 three-phonon q-points): 5.8 min on 16 vCPUs (AMD EPYC).", "Together these used 12 vCPU-hours."]}}